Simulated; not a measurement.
{"formula": "C12H20OS4", "space_group": "P-1", "property": "refractive index and optical absorption", "method": {"name": "r²SCAN+rVV10 by independent particles, moved to HSE06's gap, without excitons, local fields, phonons or spin–orbit coupling", "program": "dft", "known_error": "In our tests on three crystals of molecules or rare-gas atoms the refractive index was 6 to 9% too high, partly because their relaxed cells are denser than the measured ones."}, "notes": ["Local fields, which are strong in a molecule or a molecular ion, would lower the index most along its bonds, and can halve the birefringence, though they hardly changed a carbonate's.", "The onsets rest on HSE06's gap, which is too narrow in such crystals, and leave out excitons, which lower a real edge and so take back much of that error, or reverse it. In our two tests, that gap lay 0.3 and 0.4 eV above the measured edge of absorption.", "Coordinates of k are in the reciprocal axes of the conventional cell.", "The remaining notes are on the crystal's structure and ground state.", "In a crystal of molecules, the gap in r²SCAN+rVV10 was typically 35 to 45% narrower than by G₀W₀ in our tests."], "values": {"refractive_index_at_long_wavelengths": 1.78, "electronic_permittivity": 3.15, "refractive_index_at_589_nm": 1.81, "refractive_index_at_589_nm_by_polarisation": {"at 32° from a": 1.7, "at 39° from b": 1.81, "at 29° from c": 1.91}, "birefringence_at_long_wavelengths": 0.184, "birefringence_at_589_nm": 0.207, "abbe_number": 34, "onset_of_direct_absorption_at_1_per_μm_eV": 4.35, "onset_above_band_gap_eV": 0.44, "onset_of_direct_absorption_at_10_per_μm_eV": 4.78, "direct_absorption_at_589_nm_per_μm": 0, "efficiency_of_an_ideal_solar_cell_0.5_μm_thick_by_direct_absorption_percent": 0.0}, "structure": {"cell": {"a": 7.906, "b": 8.961, "c": 11.453, "alpha": 70.6, "beta": 82.93, "gamma": 66.73}, "sites": [["C", "2i", 0.0107, 0.1747, 0.0834], ["C", "2i", 0.0235, 0.3052, 0.7374], ["C", "2i", 0.0596, 0.822, 0.7863], ["C", "2i", 0.0802, 0.6516, 0.7719], ["C", "2i", 0.09, 0.0389, 0.3058], ["C", "2i", 0.1414, 0.2096, 0.5507], ["C", "2i", 0.1911, 0.191, 0.6813], ["C", "2i", 0.2513, 0.8445, 0.7661], ["C", "2i", 0.2572, 0.0096, 0.7752], ["C", "2i", 0.3312, 0.9884, 0.8817], ["C", "2i", 0.3455, 0.2603, 0.6658], ["C", "2i", 0.3858, 0.698, 0.8701], ["H", "2i", 0.0286, 0.5655, 0.3278], ["H", "2i", 0.0307, 0.0539, 0.0695], ["H", "2i", 0.0548, 0.3573, 0.2133], ["H", "2i", 0.0507, 0.0362, 0.4009], ["H", "2i", 0.0364, 0.1607, 0.5486], ["H", "2i", 0.0888, 0.7412, 0.2418], ["H", "2i", 0.0622, 0.3122, 0.823], ["H", "2i", 0.0814, 0.7207, 0.9893], ["H", "2i", 0.1257, 0.9121, 0.2981], ["H", "2i", 0.0861, 0.346, 0.4995], ["H", "2i", 0.1235, 0.6468, 0.6786], ["H", "2i", 0.1433, 0.1894, 0.071], ["H", "2i", 0.176, 0.5391, 0.8376], ["H", "2i", 0.2142, 0.0684, 0.2868], ["H", "2i", 0.262, 0.1506, 0.5003], ["H", "2i", 0.3016, 0.3872, 0.597], ["H", "2i", 0.3459, 0.0874, 0.9092], ["H", "2i", 0.3419, 0.5909, 0.9093], ["H", "2i", 0.3768, 0.2725, 0.7515], ["H", "2i", 0.471, 0.1774, 0.6326], ["O", "2i", 0.4081, 0.2782, 0.9701], ["S", "2i", 0.3534, 0.8243, 0.6104], ["S", "2i", 0.3763, 0.3864, 0.1799], ["S", "2i", 0.3933, 0.7855, 0.9929], ["S", "2i", 0.4646, 0.4247, 0.3244]], "relaxed_in": "r²SCAN+rVV10", "starting_structure": "a measured one from the Crystallography Open Database"}, "ground_state": {"method": "r²SCAN+rVV10", "program": "dft", "energy_above_hull_meV_per_atom": 139, "magnetic_order": "none"}, "notes_on_the_results": {"notes": ["Every transition is moved up by 0.98 eV, which makes the least direct gap 3.93 eV, as in HSE06. That is also its band gap, to within 0.02 eV.", "The transition across r²SCAN+rVV10's least direct gap, at a point near k = (0.27, 0.07, 0), is forbidden or nearly so: its Kane energy 2|p|²/m is under 0.01 eV. The first transition at that point whose mean Kane energy is 1 eV or more lies 2.88 eV higher.", "Direct absorption that is under 1 per μm, but can still matter in a thick piece, begins at the least direct gap of 3.93 eV.", "Some polarisation reaches 1 per μm at 4.05 eV, and at 4.81 eV all of them do, a spread of 0.75 eV. The first polarisation lies at 44° from a and the last at 23° from a, 59° apart. In between, the strongest absorption falls back to 0.72 per μm, at 4.25 eV.", "Up to 11 eV, the mean ε₂, smoothed by 0.1 eV, has 5 peaks, of which the lowest in energy and the most prominent are 1.1 at 4.9 eV, 1.5 at 6.2 eV, 1.8 at 6.7 eV and 3.7 at 9.4 eV.", "The remaining notes are on the crystal's structure and ground state.", "Its volume ends 5% smaller than in the measured structure from which it began. The calculation leaves out thermal and zero-point expansion."]}, "run_times": {"this_property": ["HSE06 single point with band energies (74 atoms, 18 k-points, bands at 8 k-points): 55 s on 32 vCPUs (Intel Xeon).", "r²SCAN+rVV10 single point with independent-particle optics (74 atoms, 36 k-points, 272 bands, k·p interpolation between the k-points): 59 s on 16 vCPUs (AMD EPYC).", "r²SCAN+rVV10 single point with independent-particle optics (74 atoms, 36 k-points, 1 k-point for the optics, 102 empty bands): 40 s on 16 vCPUs (AMD EPYC).", "Together these used 56 vCPU-minutes."]}}